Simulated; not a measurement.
{"formula": "TmCuPb", "space_group": "P6_3mc", "property": "Bader charges", "method": {"name": "r²SCAN, with Bader's analysis of the density", "program": "our DFT code", "known_error": "In our tests on ten compounds of lanthanides with 4f in the core, our DFT code's charge on the lanthanide was 0.03 to 0.08 e higher than VASP's, and no other element's differed by more."}, "notes": ["A Bader charge is not an oxidation state: in a salt it's usually smaller, and in an alloy it also counts how the atoms share the space.", "Our own script averages the atoms' charges, and gives any maximum of the density on a bond between two like atoms of a non-metal or metalloid to those atoms.", "Electrons between the atoms, as in an electride, count as an atom's unless the density has a maximum there.", "The values leave out spin–orbit coupling.", "The remaining notes are on the crystal's structure and ground state.", "A real form can lie above another if it is made at high pressure or temperature. DFT can also misrank two forms, as r²SCAN puts rutile above anatase, and hcp Co above bcc.", "Tm is calculated as trivalent, with its 4f electrons held in the core, so their moment and levels are left out. Its PAW file is pslibrary's, regenerated with an added f projector that was set by agreement with VASP.", "The ground state's values with spin–orbit coupling are our DFT code's without it, plus the changes that VASP finds in r²SCAN, since our DFT code can't add it with our PAW files that hold 4f electrons in the core."], "values": {"mean_charges_e": {"Tm": 1.55, "Cu": -0.54, "Pb": -1.01}, "mean_basin_volumes_Å3": {"Tm": 16.7, "Cu": 17.9, "Pb": 30.1}}, "structure": {"cell": {"a": 4.533, "c": 7.281}, "sites": [["Tm", "2a", 0, 0, 0], ["Cu", "2b", "1/3", "2/3", 0.1648], ["Pb", "2b", "1/3", "2/3", 0.7692]], "relaxed_in": "r²SCAN", "starting_structure": "a calculated one from the Materials Project"}, "ground_state": {"method": "r²SCAN", "program": "our DFT code", "energy_above_hull_meV_per_atom": 30, "magnetic_order_without_4f_moments": "none"}, "notes_on_the_results": {"notes": ["The remaining notes are on the crystal's structure and ground state.", "The crystal lies 30 meV per atom above another structure of this formula, one from OQMD in space group F-43m."]}, "run_times": {"this_property": ["Our DFT code, r²SCAN single point with Bader charges (6 atoms, 847 k-points): 30 s on 4 vCPUs (AMD EPYC)."]}}